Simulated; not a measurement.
{"formula": "V2MnIr3", "space_group": "Cmmm", "property": "relaxed structure and formation energy", "method": {"name": "r²SCAN", "program": "dft", "known_error": "On magnetic metals in our tests, it missed measured formation enthalpies by 0.08 eV per atom and volumes by 2% on average. Its competing phases and elements may have used any of our builds. Put on one zero, their energies agreed within 0.13 meV per atom in nine of ten, but about one magnetic run in fifty ended in another state."}, "notes": ["A learned potential took the relaxation's first steps, and DFT finished it. No distortion of lower symmetry was looked for, except any that an order of spins or orbitals brings, so the crystal may be unstable against one.", "The values with spin–orbit coupling rest on a further run, with no atom moved and the spins started along c. All the others leave it out.", "The hull is built from a list of measured and predicted phases of these elements, in the same method. Most of those were relaxed by a learned potential and then loosely by DFT, which in a few left the potential's cell as it was.", "In our tests the cohesive energies of 22 transition metals missed by 0.4 eV per atom on average, and a compound carries its elements' errors in proportion.", "The states at the Fermi level are averaged over about 0.1 eV.", "A label such as Ir1 counts that element's sites, in the structure's order.", "The formation energy is relative to bcc V, antiferromagnetic δ-Mn (lower in r²SCAN than its usual form) and fcc Ir.", "Our list of phases has no other structure of this formula, so none was compared.", "r²SCAN can give a metal moments that are too large, or that the real one lacks, and can choose the wrong order."], "values": {"formation_energy_eV_per_atom": -0.55, "energy_above_hull_meV_per_atom": 11, "cohesive_energy_eV_per_atom": 6.21, "band_gap_eV": 0.0, "states_at_fermi_level_per_eV_per_atom": 0.58, "unenhanced_sommerfeld_coefficient_mJ_per_K2_per_mol_of_atoms": 1.38, "density_g_per_cm3": 14.81, "volume_Å3_per_atom": 13.71, "magnetic_order": "ferrimagnetic", "kind_of_order_is_decided_in_this_method": true, "net_moment_μB_per_formula_unit": 1.28, "formation_energy_with_spin_orbit_eV_per_atom": -0.548, "band_gap_with_spin_orbit_eV": 0.0, "states_at_fermi_level_with_spin_orbit_per_eV_per_atom": 0.61, "dimensions_of_bonding": 3, "is_polar": false, "nearest_neighbours_Å": {"V–Ir": 2.64, "Mn–Ir": 2.65}, "neighbours": {"V": "8 Ir (2 at 2.64, 4 at 2.65 and 2 at 2.67 Å), 2 V at 2.74 Å and 2 Mn at 2.77 Å [cuboctahedron]", "Mn": "8 Ir (4 at 2.65 and 4 at 2.66 Å) and 4 V at 2.77 Å [cuboctahedron]", "Ir1": "4 Mn at 2.65 Å, 4 V at 2.67 Å and 4 Ir at 2.77 Å [cuboctahedron]", "Ir2": "6 V (2 at 2.64 and 4 at 2.65 Å), 2 Mn at 2.66 Å and 4 Ir (2 at 2.75 and 2 at 2.77 Å) [cuboctahedron]"}, "shortest_distances_of_other_pairs_Å": {"Mn–Mn": 3.6}, "lowest_mixture_of_other_formulas": [{"formula": "VIr", "space_group": "Cmmm", "share_of_atoms": 0.667, "formation_energy_eV_per_atom": -0.605, "structure_is_from": "the Materials Project"}, {"formula": "MnIr", "space_group": "P4/mmm", "share_of_atoms": 0.333, "formation_energy_eV_per_atom": -0.471, "structure_is_by_analogy": true}], "energy_above_that_mixture_meV_per_atom": 11}, "structure": {"cell": {"a": 3.894, "b": 11.737, "c": 3.6}, "sites": [["V", "4i", 0, 0.3322, 0], ["Mn", "2a", 0, 0, 0], ["Ir", "2c", 0.5, 0, 0.5], ["Ir", "4j", 0, 0.1674, 0.5]], "relaxed_in": "r²SCAN", "before_relaxation": {"source": "a calculated one from the Alexandria database", "space_group": "Cmmm", "cell": {"a": 3.856, "b": 11.657, "c": 3.666}, "sites": [["V", "4i", 0, 0.3375, 0], ["Mn", "2a", 0, 0, 0], ["Ir", "2c", 0.5, 0, 0.5], ["Ir", "4j", 0, 0.1662, 0.5]]}}, "run_times": {"relaxation_and_ground_state": ["The learned potential PET-OMat, first guess at the structure, which DFT may not use (6 atoms): 10 s on 4 vCPUs (AMD EPYC).", "r²SCAN single point, 2 runs (6 atoms, spin-polarised): 1.8 min (120 k-points) and 4.2 min (576 k-points, light settings) on 4 vCPUs (AMD EPYC).", "r²SCAN relaxation, 6 runs (spin-polarised): from 16 s (6 atoms, 480 k-points, 7 steps) to 56 s (24 atoms, 308 k-points, 4 steps) on 16 vCPUs (AMD EPYC), summing to 2.9 min.", "r²SCAN single point, 4 runs (6 atoms, spin-polarised): from 16 s (576 k-points, light settings) to 30 s (1,080 k-points) on 4 vCPUs (AMD EPYC), summing to 79 s.", "r²SCAN single point, 8 runs (spin-polarised): from 10 s (12 atoms, 300 k-points, light settings) to 35 s (24 atoms, 308 k-points) on 16 vCPUs (AMD EPYC), summing to 2.5 min.", "r²SCAN single point with band energies (6 atoms, 1,080 k-points, bands at 415 k-points, spin-polarised): 15 s on 16 vCPUs (AMD EPYC).", "r²SCAN single point with density of states (6 atoms, 256 k-points, 2,048-point k-mesh for the density of states, spin-polarised): 16 s on 16 vCPUs (AMD EPYC).", "r²SCAN+SOC single point with density of states (6 atoms, 256 k-points, 2,048-point k-mesh for the density of states): 35 s on 16 vCPUs (AMD EPYC).", "Together these used 2.2 vCPU-hours."]}}